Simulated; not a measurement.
{"formula": "Sr2VO4", "space_group": "P2_1/c", "property": "phonon spectrum", "method": {"name": "harmonic phonons by finite displacements in r²SCAN+U", "program": "The DFT code for the forces and phonopy 4.13 for the interpolation, with our own scripts for the force constants and sums", "known_error": "In our tests of r²SCAN on magnetic insulators, mostly with a U, the highest optical frequency at Γ, without any longitudinal shift, was typically 1% from the measured one and at worst 35% (17 crystals), and the entropy, which lacks the spins' part, up to 22% too low (4)."}, "notes": ["The force constants are from frozen waves at 8 distinct wavevectors, on a superlattice that is at least 11 Å across.", "The LO–TO splitting is from Born charges and ε∞ found by perturbation theory with PBEsol+U, on the crystal as relaxed in PBEsol+U, with a U of 2.4 eV on V, so the longitudinal modes and the highest frequency are less sure than the rest.", "The optical frequencies at Γ are without the shift of the longitudinal modes.", "The sums over the modes are given whether or not the crystal survives to each temperature, and leave out anharmonicity, thermal expansion and the spins' part.", "An instability between the calculated wavevectors could be missed, as could a weak one to a uniform strain.", "The Debye temperature is that of a Debye spectrum with the same mean frequency, and can lie far from the usual one, which rests on the sound waves.", "The dispersion's lines are in the reciprocal axes of the conventional cell, and run from Γ up to the wave that doubles the primitive cell. A point with * is interpolated, which is least sure for the lowest branches, and can make a real mode imaginary. At ζ = 0 the longitudinal modes have their shift for that direction.", "Wavevectors q are in the reciprocal axes of the conventional cell.", "The remaining notes are on the crystal's structure and ground state.", "r²SCAN+U can choose the wrong magnetic order, or give one to a crystal that really has none.", "A U can give moments to a compound with one d electron that really has none, as it does the metal SrVO₃, and VO₂, whose ions really pair."], "caution": "The crystal's structure or ground state is in some doubt; see the notes after the results.", "values": {"has_imaginary_modes": false, "highest_frequency_cm-1": 822, "optical_frequencies_at_gamma_cm-1": [71, 73, 76, 86, 88, 90, 92, 99, 105, 107, 110, 115, 120, 125, 127, 127, 132, 133, 138, 140, 142, 153, 160, 161, 168, 173, 176, 178, 179, 183, 187, 193, 197, 198, 201, 203, 208, 210, 212, 213, 229, 235, 238, 238, 245, 263, 266, 266, 284, 297, 306, 322, 326, 328, 331, 343, 344, 355, 361, 363, 368, 375, 381, 382, 382, 601, 629, 636, 638, 645, 650, 663, 689, 711, 714, 722, 739, 770, 770, 778, 784], "highest_longitudinal_frequency_at_gamma_cm-1": 822, "frequencies_at_zone_boundary_cm-1": {"q = (0, 0, 1/2)": [45, 45, 48, 48, 80, 80, 91, 91, 94, 94, 101, 101, 108, 108, 116, 116, 124, 124, 130, 130, 137, 137, 144, 144, 150, 150, 158, 158, 170, 170, 184, 184, 195, 195, 198, 198, 205, 205, 211, 211, 213, 213, 226, 226, 237, 237, 239, 239, 264, 264, 278, 278, 315, 315, 326, 326, 337, 337, 345, 345, 359, 359, 368, 368, 374, 374, 385, 385, 617, 617, 640, 640, 656, 656, 701, 701, 719, 719, 737, 737, 771, 771, 780, 780], "q = (1/2, 0, 0)": [56, 58, 62, 73, 82, 82, 85, 89, 92, 96, 98, 99, 100, 102, 107, 109, 117, 123, 125, 126, 134, 136, 141, 144, 145, 150, 161, 168, 176, 178, 187, 189, 192, 194, 195, 198, 199, 206, 209, 210, 211, 213, 214, 220, 235, 241, 247, 248, 256, 262, 266, 270, 292, 293, 307, 320, 338, 340, 345, 353, 353, 354, 357, 370, 392, 403, 405, 410, 605, 612, 620, 625, 680, 681, 686, 693, 709, 734, 751, 758, 770, 772, 775, 799], "q = (0, 1/2, 0)": [57, 57, 67, 67, 74, 74, 90, 90, 105, 105, 108, 108, 116, 116, 123, 123, 126, 126, 137, 137, 145, 145, 154, 154, 164, 164, 169, 169, 173, 173, 185, 185, 187, 187, 194, 194, 199, 199, 200, 200, 212, 212, 220, 220, 233, 233, 249, 249, 256, 256, 289, 289, 302, 302, 325, 325, 326, 326, 348, 348, 356, 356, 364, 364, 367, 367, 382, 382, 606, 606, 645, 645, 650, 650, 684, 684, 719, 719, 752, 752, 774, 774, 812, 812], "q = (1/2, 0, 1/2)": [60, 60, 68, 68, 77, 77, 83, 83, 90, 90, 94, 94, 104, 104, 111, 111, 123, 123, 134, 134, 135, 135, 149, 149, 155, 155, 168, 168, 169, 169, 181, 181, 192, 192, 194, 194, 198, 198, 209, 209, 211, 211, 215, 215, 240, 240, 251, 251, 254, 254, 279, 279, 289, 289, 319, 319, 338, 338, 353, 353, 355, 355, 357, 357, 394, 394, 405, 405, 608, 608, 628, 628, 680, 680, 689, 689, 718, 718, 758, 758, 770, 770, 789, 789], "q = (0, 1/2, 1/2)": [71, 71, 73, 73, 80, 80, 82, 82, 102, 102, 110, 110, 116, 116, 122, 122, 131, 131, 136, 136, 143, 143, 147, 147, 160, 160, 168, 168, 177, 177, 181, 181, 185, 185, 193, 193, 201, 201, 202, 202, 215, 215, 220, 220, 231, 231, 246, 246, 266, 266, 282, 282, 304, 304, 322, 322, 332, 332, 343, 343, 357, 357, 363, 363, 371, 371, 377, 377, 616, 616, 639, 639, 657, 657, 678, 678, 731, 731, 744, 744, 774, 774, 805, 805], "q = (1/2, 1/2, 0)": [72, 72, 79, 79, 83, 83, 92, 92, 95, 95, 101, 101, 114, 114, 122, 122, 126, 126, 133, 133, 139, 139, 152, 152, 162, 162, 169, 169, 178, 178, 181, 181, 189, 189, 191, 191, 193, 193, 206, 206, 211, 211, 217, 217, 238, 238, 251, 251, 267, 267, 271, 271, 289, 289, 314, 314, 340, 340, 342, 342, 346, 346, 361, 361, 378, 378, 400, 400, 614, 614, 620, 620, 671, 671, 700, 700, 727, 727, 751, 751, 779, 779, 792, 792], "q = (1/2, 1/2, 1/2)": [78, 78, 78, 78, 82, 82, 84, 84, 87, 87, 108, 108, 110, 110, 123, 123, 131, 131, 132, 132, 151, 151, 152, 152, 161, 161, 168, 168, 172, 172, 179, 179, 186, 186, 193, 193, 195, 195, 209, 209, 210, 210, 218, 218, 234, 234, 249, 249, 271, 271, 278, 278, 289, 289, 311, 311, 341, 341, 343, 343, 353, 353, 354, 354, 376, 376, 396, 396, 614, 614, 620, 620, 684, 684, 685, 685, 738, 738, 743, 743, 780, 780, 792, 792]}, "dispersion_cm-1": {"(ζ, 0, 0)": {"ζ = 0": [0, 0, 0, 71, 73, 76, 86, 88, 90, 92, 99, 105, 107, 110, 115, 121, 125, 127, 127, 132, 133, 138, 141, 142, 155, 160, 161, 173, 176, 176, 179, 183, 185, 187, 193, 197, 198, 201, 208, 209, 212, 213, 229, 235, 235, 238, 245, 254, 263, 266, 272, 284, 304, 306, 322, 328, 331, 334, 343, 344, 355, 363, 368, 375, 380, 381, 382, 383, 601, 629, 636, 638, 650, 663, 689, 701, 714, 722, 739, 757, 770, 770, 778, 799], "ζ = 1/4*": [38, 42, 73, 75, 76, 82, 85, 86, 88, 94, 95, 100, 105, 106, 108, 113, 121, 128, 130, 135, 137, 137, 141, 144, 145, 150, 159, 165, 171, 176, 178, 183, 185, 191, 195, 196, 201, 203, 206, 208, 215, 219, 225, 231, 234, 242, 244, 247, 257, 262, 276, 282, 296, 298, 314, 323, 333, 336, 344, 351, 353, 359, 360, 372, 385, 394, 395, 400, 602, 625, 625, 642, 656, 666, 694, 697, 713, 731, 739, 756, 769, 772, 778, 799], "ζ = 1/2": [56, 58, 62, 73, 82, 82, 85, 89, 92, 96, 98, 99, 100, 102, 107, 109, 117, 123, 125, 126, 134, 136, 141, 144, 145, 150, 161, 168, 176, 178, 187, 189, 192, 194, 195, 198, 199, 206, 209, 210, 211, 213, 214, 220, 235, 241, 247, 248, 256, 262, 266, 270, 292, 293, 307, 320, 338, 340, 345, 353, 353, 354, 357, 370, 392, 403, 405, 410, 605, 612, 620, 625, 680, 681, 686, 693, 709, 734, 751, 758, 770, 772, 775, 799]}, "(0, ζ, 0)": {"ζ = 0": [0, 0, 0, 71, 73, 76, 86, 88, 90, 97, 100, 105, 107, 110, 115, 120, 125, 127, 127, 133, 133, 138, 140, 142, 153, 161, 165, 168, 173, 178, 179, 179, 187, 193, 196, 198, 201, 203, 208, 210, 211, 213, 229, 232, 238, 238, 245, 250, 263, 266, 266, 284, 297, 318, 322, 326, 328, 333, 343, 345, 355, 361, 368, 375, 381, 382, 382, 388, 601, 629, 638, 644, 645, 650, 663, 711, 714, 717, 739, 756, 770, 770, 784, 822], "ζ = 1/4*": [29, 35, 66, 69, 75, 82, 88, 91, 95, 99, 99, 108, 112, 114, 116, 121, 124, 127, 130, 137, 139, 145, 147, 150, 151, 162, 168, 168, 171, 174, 180, 180, 188, 189, 192, 194, 200, 202, 205, 206, 215, 215, 228, 231, 234, 239, 241, 249, 252, 266, 277, 287, 297, 312, 321, 323, 328, 337, 345, 347, 348, 365, 367, 371, 372, 373, 378, 388, 603, 616, 644, 644, 649, 651, 667, 705, 717, 718, 743, 756, 772, 772, 794, 821], "ζ = 1/2": [57, 57, 67, 67, 74, 74, 90, 90, 105, 105, 108, 108, 116, 116, 123, 123, 126, 126, 137, 137, 145, 145, 154, 154, 164, 164, 169, 169, 173, 173, 185, 185, 187, 187, 194, 194, 199, 199, 200, 200, 212, 212, 220, 220, 233, 233, 249, 249, 256, 256, 289, 289, 302, 302, 325, 325, 326, 326, 348, 348, 356, 356, 364, 364, 367, 367, 382, 382, 606, 606, 645, 645, 650, 650, 684, 684, 719, 719, 752, 752, 774, 774, 812, 812]}, "(0, 0, ζ)": {"ζ = 0": [0, 0, 0, 71, 73, 76, 86, 88, 90, 92, 99, 105, 107, 110, 115, 125, 127, 127, 132, 133, 136, 138, 140, 142, 153, 160, 161, 171, 173, 176, 179, 183, 187, 193, 197, 198, 201, 203, 208, 210, 212, 213, 227, 229, 235, 238, 245, 248, 263, 266, 267, 284, 306, 322, 326, 328, 331, 337, 343, 344, 355, 362, 363, 368, 375, 381, 382, 385, 601, 636, 638, 642, 650, 663, 689, 711, 714, 722, 725, 739, 770, 770, 778, 784], "ζ = 1/4*": [23, 25, 45, 64, 65, 81, 88, 89, 94, 95, 97, 102, 108, 111, 118, 122, 125, 128, 129, 133, 134, 138, 142, 144, 147, 155, 160, 164, 170, 175, 180, 188, 190, 192, 196, 200, 204, 206, 207, 211, 212, 214, 227, 228, 234, 237, 243, 244, 264, 265, 272, 282, 308, 321, 325, 327, 333, 338, 344, 345, 357, 361, 363, 371, 375, 377, 382, 386, 606, 630, 639, 642, 652, 660, 694, 707, 716, 721, 730, 739, 770, 771, 779, 783], "ζ = 1/2": [45, 45, 48, 48, 80, 80, 91, 91, 94, 94, 101, 101, 108, 108, 116, 116, 124, 124, 130, 130, 137, 137, 144, 144, 150, 150, 158, 158, 170, 170, 184, 184, 195, 195, 198, 198, 205, 205, 211, 211, 213, 213, 226, 226, 237, 237, 239, 239, 264, 264, 278, 278, 315, 315, 326, 326, 337, 337, 345, 345, 359, 359, 368, 368, 374, 374, 385, 385, 617, 617, 640, 640, 656, 656, 701, 701, 719, 719, 737, 737, 771, 771, 780, 780]}}, "density_of_states": {"bin_width_cm-1": 50, "percent_of_modes": [1, 12, 16, 16, 12, 7, 8, 9, 1, 0, 0, 0, 5, 4, 4, 5, 1]}, "mean_frequency_cm-1": 300, "mean_frequency_by_element_cm-1": {"Sr": 134, "V": 342, "O": 373}, "debye_temperature_of_the_mean_frequency_K": 576, "widest_gap_cm-1": 190, "branch_groups": [{"branches": 68, "range_cm-1": [0, 410], "kinetic_energy_percent": {"O": 52, "Sr": 35, "V": 13}}, {"branches": 12, "range_cm-1": [600, 760], "kinetic_energy_percent": {"O": 76, "V": 24}}, {"branches": 4, "range_cm-1": [768, 822], "kinetic_energy_percent": {"O": 91}}], "zero_point_energy_meV_per_atom": 55.9, "vibrational_free_energy_meV_per_atom": {"50 K": 56, "100 K": 53, "200 K": 40, "298 K": 19, "600 K": -84, "1000 K": -278}, "vibrational_entropy_J_per_K_mol_atoms": {"50 K": 2.0, "100 K": 7.2, "200 K": 17.0, "298 K": 24.6, "600 K": 40.1, "1000 K": 52.3}, "isochoric_heat_capacity_J_per_K_mol_atoms": {"50 K": 4.5, "100 K": 10.9, "200 K": 17.4, "298 K": 20.3, "600 K": 23.5, "1000 K": 24.4}, "isochoric_specific_heat_at_298_K_J_per_g_K": 0.491, "mean_on_site_force_constant_N_per_m": {"Sr": 112, "V": 502, "O": 176}, "rms_displacement_along_one_axis_at_298_K_Å": {"Sr": 0.089, "V": 0.074, "O": 0.106}, "rms_displacement_along_one_axis_at_0_K_Å": {"Sr": 0.041, "V": 0.039, "O": 0.064}, "rms_displacement_by_axis_at_298_K_Å": {"Sr": {"a": 0.091, "b": 0.085, "c": 0.091}, "V": {"a": 0.073, "b": 0.072, "c": 0.078}, "O": {"a": 0.102, "b": 0.104, "c": 0.11}}}, "measured": ["Measured on Sr2VO4 (I4/mmm): heat capacity 158 J/(mol K), or 22.5 J/(K·mol of atoms) (280.4 K, quoted from the authors' unpublished work).", "Measured on Sr2VO4 (I4/mmm): highest zone-centre phonon 605 cm⁻¹ (polycrystal, 280 K, Lorentz fit to infrared reflectivity)."], "structure": {"cell": {"a": 5.978, "b": 7.307, "c": 10.887, "beta": 116.88}, "sites": [["Sr", "4e", 0.012, 0.0061, 0.2996], ["Sr", "4e", 0.2965, 0.6536, 0.568], ["V", "4e", 0.3513, 0.218, 0.5835], ["O", "4e", 0.1404, 0.1641, 0.1332], ["O", "4e", 0.2694, 0.5148, 0.0719], ["O", "4e", 0.2783, 0.1619, 0.9249], ["O", "4e", 0.3159, 0.7398, 0.814]], "relaxed_in": "r²SCAN+U (U = 1 eV on V)", "starting_structure": "a guess, made by putting other elements into another crystal's structure, and relaxing or resizing it with learned potentials"}, "ground_state": {"method": "r²SCAN+U", "program": "dft", "energy_above_hull_meV_per_atom": 20, "magnetic_order": "antiferromagnetic", "kind_of_order_is_decided_in_this_method": false}, "notes_on_the_results": {"notes": ["The zone's boundary is listed only where a wave doubles the cell. The softest mode there has 62% of its kinetic energy on Sr, 20% on O and 18% on V.", "The forces are those of its calculated antiferromagnetic order at 0 K.", "The remaining notes are on the crystal's structure and ground state.", "Another structure of this formula, a measured one (COD 1008477) in space group I4/mmm, lies 20 meV per atom below the crystal.", "The magnetic order is undecided, since the lowest states are too close to rank with confidence.", "The gap depends on the order: in r²SCAN+U and on the same k-points, another state, with a net moment of 1.0 μB per formula unit, has a gap that is 0.17 eV narrower."]}, "run_times": {"this_property": ["r²SCAN+U single point, 190 runs (spin-polarised): from 48 s (28 atoms, 96 k-points) to 12 min (56 atoms, 48 k-points) on 16 vCPUs, summing to 14 h.", "PBEsol+U single point, 2 runs (28 atoms, 24 k-points, spin-polarised): 50 to 60 s each on 4 vCPUs (Intel Xeon).", "PBEsol+U single point (28 atoms, 90 k-points, spin-polarised): 31 s on 16 vCPUs (Intel Xeon).", "PBEsol+U search for the lowest filling of the orbitals (28 atoms, 6 k-points, spin-polarised, light settings): 3.5 min on 4 vCPUs (Intel Xeon).", "PBEsol+U relaxation (28 atoms, 24 k-points, spin-polarised, 6 steps): 47 s on 16 vCPUs (Intel Xeon).", "PBEsol+U single point with band energies, 3 runs (28 atoms, 90 k-points, spin-polarised): from 49 s (bands at 23 k-points) to 2.3 min (bands at 82 k-points) on 16 vCPUs (Intel Xeon), summing to 4.1 min.", "PBEsol+U DFPT permittivity and Born charges with their ground state (28 atoms, 72 k-points, further k-points of its own for the field's response, spin-polarised): 6.0 min on 16 vCPUs (Intel Xeon).", "phonopy, phonon spectrum and thermal properties from given force constants (28 atoms): 7 s on 4 vCPUs (AMD EPYC).", "phonopy, phonon density of states from given force constants (28 atoms): 3 s on 4 vCPUs (AMD EPYC).", "phonopy, phonon dispersion from given force constants (28 atoms): 2 s on 4 vCPUs (AMD EPYC).", "Together these used 228 vCPU-hours."]}}